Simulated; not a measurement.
{"formula": "AgInSnS4", "space_group": "Imma", "property": "phonon spectrum", "method": {"name": "harmonic phonons by finite displacements in r²SCAN", "program": "The DFT code for the forces and phonopy 4.13 for the interpolation, with our own scripts for the force constants and sums", "known_error": "In our tests of r²SCAN on insulators without moments, the highest optical frequency at Γ, without any longitudinal shift, was typically 1.3% from the measured one (91 crystals) and the entropy at 298 K 1.2% (62), with nine in ten within about 6 and 4%, but one soft polar mode was 30% too low."}, "notes": ["The force constants are from frozen waves at 5 distinct wavevectors, on a superlattice that is at least 15 Å across.", "The LO–TO splitting is from Born charges and ε∞ found by perturbation theory with r²SCAN.", "The sums over the modes are given whether or not the crystal survives to each temperature, and leave out anharmonicity and thermal expansion.", "An instability between the calculated wavevectors could be missed, as could a weak one to a uniform strain.", "The Debye temperature is that of a Debye spectrum with the same mean frequency, and can lie far from the usual one, which rests on the sound waves.", "The dispersion's lines are in the reciprocal axes of the conventional cell, and run from Γ up to the wave that doubles the primitive cell. A point with * is interpolated, which is least sure for the lowest branches, and can make a real mode imaginary. At ζ = 0 the longitudinal modes have their shift for that direction.", "Wavevectors q are in the reciprocal axes of the conventional cell.", "The values leave out spin–orbit coupling.", "The remaining notes are on the crystal's structure and ground state.", "r²SCAN puts Cu's and Ag's filled d levels too high, so such a compound's gap is typically 0.6 to 1.1 eV too narrow, and can close."], "values": {"has_imaginary_modes": false, "highest_frequency_cm-1": 352, "optical_frequencies_at_gamma_cm-1": [56, 59, 60, 62, 67, 67, 73, 74, 80, 89, 91, 146, 154, 161, 172, 176, 179, 195, 201, 203, 214, 220, 222, 227, 234, 236, 247, 250, 253, 280, 284, 300, 304, 306, 309, 309, 318, 350, 352], "frequencies_at_zone_boundary_cm-1": {"q = (1/2, 0, 1/2)": [33, 36, 49, 54, 54, 68, 71, 76, 79, 80, 83, 99, 111, 124, 134, 136, 138, 172, 179, 190, 196, 203, 215, 217, 223, 231, 233, 242, 266, 266, 267, 269, 271, 281, 293, 298, 300, 306, 314, 336, 342, 344], "q = (0, 1/2, 1/2)": [34, 36, 50, 55, 59, 62, 69, 70, 77, 81, 86, 98, 109, 117, 132, 142, 146, 174, 183, 194, 196, 208, 213, 216, 224, 225, 227, 239, 262, 263, 265, 267, 269, 281, 297, 303, 305, 305, 315, 328, 346, 347], "q = (0, 0, 1)": [39, 48, 52, 54, 70, 71, 73, 77, 80, 81, 95, 106, 110, 115, 123, 124, 151, 161, 178, 195, 196, 215, 216, 221, 221, 232, 240, 254, 254, 263, 271, 272, 279, 280, 289, 301, 309, 310, 313, 317, 341, 343], "q = (1/2, 1/2, 0)": [46, 46, 50, 50, 69, 69, 78, 78, 79, 79, 101, 101, 116, 116, 120, 120, 155, 155, 186, 186, 206, 206, 216, 216, 225, 225, 251, 251, 263, 263, 271, 271, 276, 276, 297, 297, 303, 303, 320, 320, 341, 341]}, "dispersion_cm-1": {"(ζ, 0, 0)": {"ζ = 0": [0, 0, 0, 56, 59, 60, 62, 67, 67, 73, 74, 80, 89, 91, 146, 154, 164, 172, 176, 179, 195, 201, 203, 220, 222, 227, 234, 234, 247, 250, 253, 280, 281, 284, 300, 304, 306, 309, 309, 325, 350, 352], "ζ = 1/2*": [32, 49, 50, 55, 59, 70, 70, 72, 74, 81, 96, 96, 104, 111, 131, 137, 149, 168, 181, 191, 199, 206, 209, 214, 225, 227, 236, 249, 259, 267, 268, 274, 275, 278, 295, 298, 300, 305, 316, 330, 342, 344], "ζ = 1": [39, 48, 52, 54, 70, 71, 73, 77, 80, 81, 95, 106, 110, 115, 123, 124, 151, 161, 178, 195, 196, 215, 216, 221, 221, 232, 240, 254, 254, 263, 271, 272, 279, 280, 289, 301, 309, 310, 313, 317, 341, 343]}, "(0, ζ, 0)": {"ζ = 0": [0, 0, 0, 56, 59, 60, 62, 67, 67, 73, 74, 80, 89, 91, 153, 154, 161, 172, 176, 179, 195, 201, 203, 214, 220, 222, 227, 236, 247, 250, 253, 269, 280, 284, 300, 304, 309, 309, 318, 321, 350, 352], "ζ = 1/2*": [36, 47, 53, 53, 63, 65, 67, 79, 79, 81, 87, 90, 100, 108, 137, 145, 147, 173, 188, 195, 196, 207, 210, 212, 221, 228, 233, 241, 262, 262, 265, 268, 273, 277, 297, 300, 308, 310, 312, 324, 345, 348], "ζ = 1": [39, 48, 52, 54, 70, 71, 73, 77, 80, 81, 95, 106, 110, 115, 123, 124, 151, 161, 178, 195, 196, 215, 216, 221, 221, 232, 240, 254, 254, 263, 271, 272, 279, 280, 289, 301, 309, 310, 313, 317, 341, 343]}, "(0, 0, ζ)": {"ζ = 0": [0, 0, 0, 56, 59, 60, 62, 67, 67, 73, 74, 80, 90, 91, 146, 160, 161, 172, 176, 179, 197, 201, 203, 214, 220, 222, 234, 236, 247, 250, 253, 263, 280, 293, 300, 304, 306, 309, 318, 319, 351, 352], "ζ = 1/2*": [28, 36, 50, 58, 58, 65, 68, 69, 74, 77, 80, 88, 93, 97, 139, 152, 155, 178, 182, 185, 197, 197, 215, 218, 219, 232, 232, 236, 257, 259, 259, 270, 275, 287, 295, 305, 307, 307, 316, 319, 347, 348], "ζ = 1": [39, 48, 52, 54, 70, 71, 73, 77, 80, 81, 95, 106, 110, 115, 123, 124, 151, 161, 178, 195, 196, 215, 216, 221, 221, 232, 240, 254, 254, 263, 271, 272, 279, 280, 289, 301, 309, 310, 313, 317, 341, 343]}}, "density_of_states": {"bin_width_cm-1": 20, "percent_of_modes": [0, 2, 8, 13, 6, 5, 3, 4, 3, 6, 8, 7, 5, 11, 5, 8, 2, 5]}, "mean_frequency_cm-1": 188, "mean_frequency_by_element_cm-1": {"Ag": 78, "In": 117, "Sn": 131, "S": 247}, "debye_temperature_of_the_mean_frequency_K": 360, "widest_gap_cm-1": 0, "zero_point_energy_meV_per_atom": 34.9, "vibrational_free_energy_meV_per_atom": {"50 K": 34, "100 K": 30, "200 K": 11, "298 K": -18, "600 K": -150, "1000 K": -384}, "vibrational_entropy_J_per_K_mol_atoms": {"50 K": 4.4, "100 K": 11.7, "200 K": 24.1, "298 K": 32.9, "600 K": 49.6, "1000 K": 62.2}, "isochoric_heat_capacity_J_per_K_mol_atoms": {"50 K": 7.1, "100 K": 14.3, "200 K": 20.9, "298 K": 23.0, "600 K": 24.4, "1000 K": 24.8}, "isochoric_specific_heat_at_298_K_J_per_g_K": 0.342, "mean_on_site_force_constant_N_per_m": {"Ag": 50, "In": 122, "Sn": 159, "S": 124}, "rms_displacement_along_one_axis_at_298_K_Å": {"Ag": 0.136, "In": 0.108, "Sn": 0.098, "S": 0.098}, "rms_displacement_along_one_axis_at_0_K_Å": {"Ag": 0.049, "In": 0.041, "Sn": 0.039, "S": 0.051}, "rms_displacement_by_axis_at_298_K_Å": {"Ag": {"a": 0.123, "b": 0.15, "c": 0.134}, "In": {"a": 0.112, "b": 0.102, "c": 0.111}, "Sn": {"a": 0.09, "b": 0.108, "c": 0.096}, "S": {"a": 0.096, "b": 0.101, "c": 0.098}}}, "structure": {"cell": {"a": 7.65, "b": 7.657, "c": 10.825}, "sites": [["Ag", "4e", 0, 0.25, 0.6177], ["In", "4a", 0, 0, 0], ["Sn", "4c", 0.25, 0.25, 0.25], ["S", "8h", 0, 0.0186, 0.2457], ["S", "8i", 0.2324, 0.25, 0.014]], "relaxed_in": "r²SCAN", "starting_structure": "a calculated one from the Materials Project"}, "ground_state": {"method": "r²SCAN", "program": "dft", "energy_above_hull_meV_per_atom": 0, "magnetic_order": "none"}, "notes_on_the_results": {"notes": ["The optical frequencies at Γ are without the shift of the longitudinal modes, which takes none above the highest.", "The zone's boundary is listed only where a wave doubles the cell. The softest mode there has 35% of its kinetic energy on Ag, 35% on In, 18% on S and 12% on Sn, and moves the atoms mostly along b.", "The spectrum has no gap wider than 6 cm⁻¹."]}, "run_times": {"this_property": ["r²SCAN single point (14 atoms, 6×6×6 k-mesh): 37 s on 4 vCPUs (AMD EPYC).", "r²SCAN single point, 64 runs: from 20 s (14 atoms, 6×6×6 k-mesh) to 88 s (28 atoms, 108 k-points) on 16 vCPUs, summing to 52 min.", "r²SCAN DFPT permittivity and Born charges with their ground state (14 atoms, 4×4×4 k-mesh, 6×6×6 k-mesh for the density and further k-points of its own for the field's response): 85 s on 16 vCPUs (AMD EPYC).", "phonopy, phonon spectrum and thermal properties from given force constants (14 atoms): 3 s on 4 vCPUs (AMD EPYC).", "phonopy, phonon density of states from given force constants (14 atoms): 2 s on 4 vCPUs (AMD EPYC).", "phonopy, phonon dispersion from given force constants (14 atoms): 1 s on 4 vCPUs (AMD EPYC).", "Together these used 14 vCPU-hours."]}}